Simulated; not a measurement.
{"formula": "Y6AuBr10", "space_group": "P-1", "property": "electric field gradients and quadrupole couplings", "method": {"name": "r²SCAN+rVV10", "program": "dft", "known_error": "These runs use's own PAW data, which differ from the ground state's."}, "notes": ["The gradients are for atoms at rest. Vzz is the tensor's principal value of largest size. A coupling is the size of eQVzz/h, for the isotope's tabulated quadrupole moment Q (Stone, IAEA, INDC(NDS)-0833, 2021). A site's number counts its element's sites in the structure's order.", "Spin–orbit coupling is left out, which can move the gradients at and beside Au. In our tests it moved some heavy elements' by next to nothing, and Bi's in Bi₂Se₃ by over half."], "caution": "Some of these results are doubtful; see the notes after them.", "values": {"sites": {"Y1": {"Vzz_1e21_V_per_m2": -8.04, "asymmetry": 0.06}, "Y2": {"Vzz_1e21_V_per_m2": -8.97, "asymmetry": 0.13}, "Y3": {"Vzz_1e21_V_per_m2": -9.22, "asymmetry": 0.39}, "Au": {"Vzz_1e21_V_per_m2": -3.87, "asymmetry": 0.27, "Vzz_axis": "at 79° to its shortest bond (to Y)", "isotope": "197Au", "quadrupole_coupling_size_MHz": 51.2, "highest_NQR_line_MHz": 25.9}, "Br1": {"Vzz_1e21_V_per_m2": -11.8, "asymmetry": 0.79, "isotope": "79Br", "quadrupole_coupling_size_MHz": 88.3, "highest_NQR_line_MHz": 48.5}, "Br2": {"Vzz_1e21_V_per_m2": -2.48, "asymmetry": 0.65, "isotope": "79Br", "quadrupole_coupling_size_MHz": 18.5, "highest_NQR_line_MHz": 9.91}, "Br3": {"Vzz_1e21_V_per_m2": -11.7, "asymmetry": 0.78, "isotope": "79Br", "quadrupole_coupling_size_MHz": 87.3, "highest_NQR_line_MHz": 47.9}, "Br4": {"Vzz_1e21_V_per_m2": -6.84, "asymmetry": 0.36, "isotope": "79Br", "quadrupole_coupling_size_MHz": 51.0, "highest_NQR_line_MHz": 26.1}, "Br5": {"Vzz_1e21_V_per_m2": 5.22, "asymmetry": 0.12, "isotope": "79Br", "quadrupole_coupling_size_MHz": 38.9, "highest_NQR_line_MHz": 19.5}}}, "structure": {"cell": {"a": 7.103, "b": 9.06, "c": 9.068, "alpha": 108.52, "beta": 97.13, "gamma": 105.73}, "sites": [["Y", "2i", 0.0242, 0.6859, 0.8995], ["Y", "2i", 0.1263, 0.0412, 0.7368], ["Y", "2i", 0.3889, 0.1449, 0.1849], ["Au", "1a", 0, 0, 0], ["Br", "2i", 0.0916, 0.3686, 0.8194], ["Br", "2i", 0.1895, 0.7238, 0.6292], ["Br", "2i", 0.275, 0.0872, 0.4626], ["Br", "2i", 0.3762, 0.4679, 0.2771], ["Br", "2i", 0.4477, 0.8149, 0.0911]], "relaxed_in": "r²SCAN+rVV10", "starting_structure": "a guess, made by putting other elements into another crystal's structure, and relaxing or resizing it with learned potentials"}, "ground_state": {"method": "r²SCAN+rVV10", "program": "dft", "energy_above_hull_meV_per_atom": 28, "magnetic_order": "none"}, "notes_on_the_results": {"notes": ["At Au, a coarser mesh of k-points changes the gradient by 6%.", "By Löwdin's projections in the DFT code, Au's d orbitals hold 9.36 electrons, and dxy + dx²−y² − (dxz + dyz)/2 − dz² is +0.01, with z along the axis of Vzz. These counts move charge from anions to cations, so they compare only between sites with like neighbours, and to about 0.03 electron. A positive imbalance makes Vzz more positive, but uneven p orbitals, which aren't counted, often outweigh it.", "The gradient at Au is less sure than the known error says. Those of linear gold(I) were 11 to 38% too small, and those of square-planar gold(III) up to 1.9 mm/s off, most of all where the measured one is near zero.", "At Y1, Y2, Y3, Br1, Br2, Br3, Br4 and Br5, a coarser mesh of k-points may change the gradient by up to a quarter, or by 0.04 × 10²¹ V/m² where it is small.", "The remaining notes are on the crystal's structure and ground state.", "The ground state's Fermi level lies about 0.4 eV above a gap of about 0.4 eV, with 1 electron between them for every 17 atoms."]}, "run_times": {"this_property": ["r²SCAN+rVV10 single point with electric field gradients (17 atoms, 378 k-points): 51 s on 16 vCPUs (Intel Xeon).", "r²SCAN+rVV10 single point with electric field gradients on a coarser k-mesh as a check (17 atoms, 200 k-points): 99 s on 4 vCPUs (Intel Xeon).", "r²SCAN+rVV10 single point (17 atoms, 200 k-points): 60 s on 16 vCPUs (Intel Xeon).", "Together these used 36 vCPU-minutes."]}}